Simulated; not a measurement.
{"formula": "RuSe2", "space_group": "Pnnm", "property": "relaxed structure and formation energy", "method": {"name": "r²SCAN", "program": "dft", "known_error": "On compounds other than oxides and halides in our tests, it missed measured formation enthalpies by 0.06 eV per atom and volumes by 1.6% on average. Its competing phases and elements may have used one too. Put on one zero, their energies agreed within 0.13 meV per atom in nine of ten, but about one magnetic run in fifty ended in another state."}, "notes": ["A learned potential took the relaxation's first steps, and DFT finished it. No distortion of lower symmetry was looked for, except any that an order of spins or orbitals brings, so the crystal may be unstable against one.", "The hull is built from a list of measured and predicted phases of these elements, in the same method. Most of those were relaxed by a learned potential and then loosely by DFT, which in a few left the potential's cell as it was.", "In our tests the cohesive energies of 22 transition metals missed by 0.4 eV per atom on average, and a compound carries its elements' errors in proportion.", "The formation energy is relative to hcp Ru and trigonal Se."], "values": {"formation_energy_eV_per_atom": -0.511, "energy_above_hull_meV_per_atom": 13, "cohesive_energy_eV_per_atom": 4.3, "band_gap_eV": 0.82, "gap_is_direct": false, "least_direct_gap_eV": 1.34, "density_g_per_cm3": 7.8, "volume_Å3_per_atom": 18.39, "magnetic_order": "none", "dimensions_of_bonding": 3, "is_polar": false, "nearest_neighbours_Å": {"Ru–Se": 2.46}, "neighbours": {"Ru": "6 Se (2 at 2.46 and 4 at 2.48 Å) [RuSe₆ octahedron, angles 81 to 99°]", "Se": "3 Ru (1 at 2.46 and 2 at 2.48 Å) and 1 Se at 2.54 Å"}, "shortest_distances_of_other_pairs_Å": {"Ru–Ru": 3.76}, "lowest_mixture_of_other_formulas": [{"formula": "Ru3Se8", "space_group": "R-3", "share_of_atoms": 0.733, "formation_energy_eV_per_atom": -0.361, "structure_is_from": "Alexandria"}, {"formula": "RuSe", "space_group": "P4/nmm", "share_of_atoms": 0.267, "formation_energy_eV_per_atom": -0.273, "structure_is_by_analogy": true}], "energy_above_that_mixture_meV_per_atom": -174}, "measured": ["Measured on RuSe2 (Pa-3): band gap 0.9 eV.", "Measured on RuSe2 (Pa-3): band gap 0.76 eV (single crystal, optical absorption).", "Measured on RuSe2 (Pa-3): cohesive energy 4.59 eV per atom (heats of formation).", "Measured on RuSe2 (pyrite, Pa-3): density 8.25 g/cm³.", "Measured on RuSe2 (Pa-3): formation enthalpy -160 kJ/mol (at 298 K, from decomposition pressures).", "Measured on RuSe2 (Pa-3): formation enthalpy -162.1 kJ/mol (298.15 K, static decomposition pressures).", "Measured on RuSe2 (Pa-3): optical gap 1.0 eV (298 K).", "Measured on RuSe2 (Pa-3): volume 17.41 Å³/atom (diffraction).", "Measured on RuSe2 (Pa-3): volume 17.42 Å³/atom (diffraction)."], "structure": {"cell": {"a": 4.901, "b": 5.984, "c": 3.762}, "sites": [["Ru", "2a", 0, 0, 0], ["Se", "4g", 0.2091, 0.374, 0]], "relaxed_in": "r²SCAN", "before_relaxation": {"source": "a calculated one from the Alexandria database", "space_group": "Pnnm", "cell": {"a": 4.926, "b": 6.019, "c": 3.794}, "sites": [["Ru", "2a", 0, 0, 0], ["Se", "4g", 0.2112, 0.3732, 0]]}}, "notes_on_the_results": {"notes": ["Through its 6 Se, Ru shares edges with 2 Ru, and corners with 8 Ru (Ru–Se–Ru 121°).", "The crystal lies 13 meV per atom above another structure of this formula, a measured one (COD 9014395) in space group Pa-3. That structure has a formation energy of −0.524 eV per atom and 17.7 Å³ per atom, and is listed with 12 atoms in its primitive cell. On its own mesh of k-points, that structure's gap is 0.5 eV in r²SCAN (a full calculation, which looks between those k-points, may find it up to 1 eV narrower, or closed).", "The relaxed crystal is itself among the listed phases, one built by analogy with a form of FeSe₂.", "No moments survive from a start with parallel spins.", "The band gap is indirect, from a point near k = (0.42, 0, 0) to a point near k = (0, 0.17, 0). The least direct gap lies at a point near k = (0.44, 0.03, 0.16). Here k is in the reciprocal axes of the conventional cell.", "At its size, the gap in r²SCAN is typically 20 to 40% too narrow, by our tests, and can be under half the real one."]}, "run_times": {"relaxation_and_ground_state": ["The learned potential PET-MAD, first guess at the structure, which DFT may not use (6 atoms): 11 s on 4 vCPUs (Intel Xeon).", "r²SCAN single point, 3 runs (6 atoms): from 9 s (72 k-points, spin-polarised) to 12 s (320 k-points) on 4 vCPUs (AMD EPYC), summing to 32 s.", "r²SCAN relaxation (6 atoms, 160 k-points, 5 steps): 11 s on 4 vCPUs (AMD EPYC).", "r²SCAN single point with band energies, 3 runs (6 atoms, 200 k-points): from 6 s (bands at 15 k-points) to 17 s (bands at 182 k-points) on 4 vCPUs (AMD EPYC), summing to 30 s.", "Together these used 5.6 vCPU-minutes."]}}